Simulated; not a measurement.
{"formula": "AgCrHfS4", "space_group": "Imma", "property": "relaxed structure and formation energy", "method": {"name": "r²SCAN", "program": "dft", "known_error": "On compounds other than oxides and halides in our tests, it missed measured formation enthalpies by 0.06 eV per atom and volumes by 1.6% on average. Its competing phases and elements may have used any of our builds. Put on one zero, their energies agreed within 0.13 meV per atom in nine of ten, but about one magnetic run in fifty ended in another state."}, "notes": ["A learned potential took the relaxation's first steps, and DFT finished it. No distortion of lower symmetry was looked for, except any that an order of spins or orbitals brings, so the crystal may be unstable against one.", "The values with spin–orbit coupling rest on a further run, with no atom moved and the spins started along c. All the others leave it out.", "The hull is built from a list of measured and predicted phases of these elements, in the same method. Most of those were relaxed by a learned potential and then loosely by DFT, which in a few left the potential's cell as it was.", "In our tests the cohesive energies of 22 transition metals missed by 0.4 eV per atom on average, and a compound carries its elements' errors in proportion.", "A label such as S1 counts that element's sites, in the structure's order.", "The relaxed crystal is itself among the listed phases, one from the Materials Project.", "Its gap is called direct or indirect in the zone of the magnetic cell, which is twice as large as the crystal's primitive cell and folds its bands.", "r²SCAN can choose the wrong magnetic order, or give one to a crystal that really has none."], "caution": "Some of these results are doubtful; see the notes after them.", "structure": {"cell": {"a": 7.366, "b": 7.474, "c": 10.364}, "sites": [["Ag", "4e", 0, 0.25, 0.6372], ["Cr", "4c", 0.25, 0.25, 0.25], ["Hf", "4a", 0, 0, 0], ["S", "8h", 0, 0.0351, 0.2439], ["S", "8i", 0.235, 0.25, 0.0131]], "relaxed_in": "r²SCAN", "before_relaxation": {"source": "a calculated one from the Materials Project", "space_group": "I2_12_12_1", "cell": {"a": 7.432, "b": 7.536, "c": 10.31}, "sites": [["Ag", "4c", 0, 0.25, 0.1085], ["Cr", "4b", 0.25, 0.7516, 0], ["Hf", "4a", 0.5091, 0, 0.25], ["S", "8d", 0.001, 0.4606, 0.5042], ["S", "8d", 0.2336, 0.2455, 0.7388]]}}, "values": {"formation_energy_eV_per_atom": -1.195, "energy_above_hull_meV_per_atom": 3, "cohesive_energy_eV_per_atom": 4.7, "band_gap_eV": 1.05, "gap_is_direct": true, "least_direct_gap_eV": 1.05, "density_g_per_cm3": 5.43, "volume_Å3_per_atom": 20.38, "magnetic_order": "antiferromagnetic", "kind_of_order_is_decided_in_this_method": true, "net_moment_μB_per_formula_unit": 0.0, "formation_energy_with_spin_orbit_eV_per_atom": -1.193, "band_gap_with_spin_orbit_eV": 1.04, "dimensions_of_bonding": 3, "is_polar": false, "nearest_neighbours_Å": {"Cr–S": 2.44, "Ag–S": 2.46, "Hf–S": 2.54}, "neighbours": {"Ag": "4 S (2 at 2.46 and 2 at 2.50 Å) [AgS₄ tetrahedron, angles 103 to 120°]", "Cr": "6 S (4 at 2.44 and 2 at 2.46 Å) [CrS₆ octahedron, angles 82 to 98°]", "Hf": "6 S (2 at 2.54 and 4 at 2.55 Å) [HfS₆ octahedron, angles 83 to 97°]", "S1": "2 Cr at 2.44 Å, 1 Ag at 2.46 Å and 1 Hf at 2.54 Å", "S2": "1 Cr at 2.46 Å, 1 Ag at 2.50 Å and 2 Hf at 2.55 Å"}, "shortest_distances_of_other_pairs_Å": {"Cr–Cr": 3.68, "Cr–Hf": 3.69, "Hf–Hf": 3.74}, "lowest_mixture_of_other_formulas": [{"formula": "AgCrS2", "space_group": "R-3m", "share_of_atoms": 0.571, "formation_energy_eV_per_atom": -0.744, "structure_is_by_analogy": true}, {"formula": "HfS2", "space_group": "P-3m1", "share_of_atoms": 0.429, "formation_energy_eV_per_atom": -1.804, "structure_is_from": "the Materials Project"}], "energy_above_that_mixture_meV_per_atom": 3}, "notes_on_the_results": {"notes": ["The crystal's relaxation began in space group I2_12_12_1 with 14 atoms in the primitive cell, and ended within 0.03 Å of the higher symmetry of space group Imma.", "Through its 4 S, Ag shares corners with 6 Cr and 6 Hf. Through its 6 S, Cr shares edges with 2 Cr and 4 Hf, and corners with 6 Ag. Through its 6 S, Hf shares edges with 4 Cr and 2 Hf, and corners with 6 Ag.", "The formation energy is relative to fcc Ag, antiferromagnetic bcc Cr, hcp Hf and orthorhombic S₈.", "The AgCrS₂ in the mixture lies 14 meV per atom below a measured form, which is in space group R3m (COD 1534298).", "Learned potentials relaxed some other structures of this formula and put them higher, and DFT didn't calculate them, so one may still be lower. The nearest is in space group P2/m, and is estimated to lie about 20 meV per atom higher.", "Without a U, the gap in r²SCAN of a compound with moments on an open d shell can be several times too narrow."]}, "run_times": {"relaxation_and_ground_state": ["The learned potential PET-OMat, first guess at the structure, which DFT may not use (14 atoms): 10 s on 4 vCPUs (AMD EPYC).", "r²SCAN single point, 4 runs (14 atoms): from 10 s (72 k-points, light settings) to 25 s (45 k-points, spin-polarised) on 4 vCPUs (AMD EPYC), summing to 70 s.", "r²SCAN single point, 10 runs (spin-polarised): from 9 s (14 atoms, 72 k-points, light settings) to 38 s (56 atoms, 16 k-points, light settings) on 16 vCPUs (AMD EPYC), summing to 3.0 min.", "r²SCAN relaxation, 2 runs (spin-polarised, 7 steps): 30 s (14 atoms, 4×4×4 k-mesh) and 48 s (28 atoms, 3×3×3 k-mesh) on 16 vCPUs (AMD EPYC).", "r²SCAN single point with band energies, 3 runs (28 atoms, spin-polarised): from 19 s (18 k-points, bands at 13 k-points) to 53 s (64 k-points, bands at 42 k-points) on 16 vCPUs (AMD EPYC), summing to 1.7 min.", "r²SCAN+SOC single point with band energies (28 atoms, 18 k-points, bands at 13 k-points): 57 s on 16 vCPUs (AMD EPYC).", "Together these used 1.9 vCPU-hours."]}}